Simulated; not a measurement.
{"formula": "CaLaGaO4", "space_group": "Pnma", "property": "relaxed structure and formation energy", "method": {"name": "r²SCAN", "program": "dft", "known_error": "On oxides and halides in our tests, it missed measured formation enthalpies by 0.07 eV per atom and volumes by 1% on average. Its competing phases and elements may have used one too. Put on one zero, their energies agreed within 0.13 meV per atom in nine of ten, but about one magnetic run in fifty ended in another state."}, "notes": ["The hull is built from a list of measured and predicted phases of these elements, in the same method. Most of those were relaxed by a learned potential and then loosely by DFT, which in a few left the potential's cell as it was.", "A label such as O1 counts that element's sites, in the structure's order.", "The gap in r²SCAN is typically 20 to 30% too narrow, by our tests."], "caution": "Some of these results are doubtful; see the notes after them.", "values": {"formation_energy_eV_per_atom": -3.053, "energy_above_hull_meV_per_atom": 0, "cohesive_energy_eV_per_atom": 5.94, "band_gap_eV": 4.07, "gap_is_direct": false, "least_direct_gap_eV": 4.11, "density_g_per_cm3": 4.8, "volume_Å3_per_atom": 15.46, "magnetic_order": "none", "dimensions_of_bonding": 3, "is_polar": false, "nearest_neighbours_Å": {"Ga–O": 1.81, "Ca–O": 2.34, "La–O": 2.36}, "neighbours": {"Ca": "6 O (2 at 2.34, 2 at 2.36 and 2 at 2.40 Å) [CaO₆ octahedron, angles 75 to 105°]", "La": "6 O (1 at 2.36, 2 at 2.41 and 3 at 2.52 Å) [LaO₆ octahedron, angles 70 to 112°]", "Ga": "4 O (1 at 1.81, 1 at 1.87 and 2 at 1.88 Å) [GaO₄ tetrahedron, angles 100 to 117°]", "O1": "1 Ga at 1.87 Å, 2 Ca at 2.34 Å and 1 La at 2.36 Å", "O2": "1 Ga at 1.81 Å, 2 Ca at 2.36 Å and 1 La at 2.52 Å", "O3": "1 Ga at 1.88 Å, 1 Ca at 2.40 Å and 2 La at 2.41 and 2.52 Å"}, "shortest_distances_of_other_pairs_Å": {"Ca–Ga": 3.06, "La–Ga": 3.27, "Ca–Ca": 3.43, "Ca–La": 3.72}, "lowest_mixture_of_other_formulas": [{"formula": "LaGaO3", "space_group": "Pnma", "share_of_atoms": 0.714, "formation_energy_eV_per_atom": -2.966, "structure_is_from": "the Materials Project"}, {"formula": "CaO", "space_group": "Fm-3m", "share_of_atoms": 0.286, "formation_energy_eV_per_atom": -3.219, "structure_is_from": "the Materials Project"}], "energy_above_that_mixture_meV_per_atom": -15}, "measured": ["Measured at an unlisted temperature, in space group Pna2_1: a = 11.808 Å, b = 5.353 Å and c = 6.860 Å (Li et al., Journal of Solid State Chemistry 172, 59, 2003; COD 1531797). The relaxed volume is 0.1% smaller. The relaxed crystal is more symmetric than the measured one: its cell's shape differs by strains of up to 0.1%, and its atoms are displaced by up to 0.11 Å.", "Measured on CaLaGaO4 (Pna21): volume 15.49 Å³/atom (diffraction)."], "structure": {"cell": {"a": 11.805, "b": 6.864, "c": 5.343}, "sites": [["Ca", "4a", 0, 0, 0], ["La", "4c", 0.2201, 0.25, 0.4874], ["Ga", "4c", 0.4107, 0.25, 0.9315], ["O", "4c", 0.0521, 0.25, 0.7263], ["O", "4c", 0.4098, 0.25, 0.271], ["O", "8d", 0.1611, 0.54, 0.2704]], "relaxed_in": "r²SCAN", "before_relaxation": {"source": "a measured one from the Crystallography Open Database", "space_group": "Pna2_1", "cell": {"a": 11.808, "b": 5.353, "c": 6.86}, "sites": [["Ca", "4a", 0, 0, 0], ["La", "4a", 0.216, 0.492, 0.244], ["Ga", "4a", 0.094, 0.434, 0.743], ["O", "4a", 0.045, 0.724, 0.236], ["O", "4a", 0.093, 0.778, 0.734], ["O", "4a", 0.154, 0.268, 0.517], ["O", "4a", 0.165, 0.274, 0.936]]}}, "notes_on_the_results": {"notes": ["DFT reaches this structure both by itself and after a learned potential has taken the relaxation's first steps. No distortion of lower symmetry was looked for, except any that an order of spins or orbitals brings, so the crystal may be unstable against one.", "The crystal's relaxation began in space group Pna2_1 with 28 atoms in the primitive cell, and ended within 0.03 Å of the higher symmetry of space group Pnma.", "Through its 6 O, Ca shares edges with 2 Ca, 2 La and 2 Ga, and corners with 4 La and 2 Ga. Through its 6 O, La shares edges with 2 Ca and 1 Ga, and corners with 4 Ca, 4 La (La–O–La 127°) and 4 Ga. Through its 4 O, Ga shares edges with 2 Ca and 1 La, and corners with 2 Ca and 4 La.", "The formation energy is relative to fcc Ca, double hcp La, α-Ga and O₂ molecules.", "Learned potentials relaxed some other structures of this formula and put them higher, and DFT didn't calculate them, so one may still be lower. The nearest is in space group I4mm, and is estimated to lie about 55 meV per atom higher.", "The relaxed crystal is itself among the listed phases, one from the Materials Project, and the Materials Project or the COD lists a sample in its space group.", "No moments survive from a start with parallel spins.", "The band gap is indirect, from the zone-boundary point k = (0.5, 0, 0.5) to Γ. The least direct gap lies at Γ. Here k is in the reciprocal axes of the conventional cell."]}, "run_times": {"relaxation_and_ground_state": ["r²SCAN single point, 2 runs (28 atoms, 24 k-points, spin-polarised): 55 to 75 s each on 4 vCPUs (AMD EPYC).", "r²SCAN relaxation, 4 runs (28 atoms): from 14 s (18 k-points, 5 steps) to 25 s (108 k-points, 2 steps) on 16 vCPUs (AMD EPYC), summing to 76 s.", "r²SCAN single point with band energies, 2 runs (28 atoms, 24 k-points): 18 s (bands at 16 k-points) and 33 s (bands at 61 k-points) on 16 vCPUs (AMD EPYC).", "Together these used 43 vCPU-minutes."]}}